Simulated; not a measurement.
{"formula": "CaNi5Si3", "space_group": "Cmcm", "property": "optical response and colour of a metal", "method": {"name": "r²SCAN", "program": "dft", "known_error": "In our tests on 21 metals, its reflectance near 633 nm missed the measured one by 4 percentage points in the median, but by 19 to 28 in copper, TiN and AuAl₂, and in an earlier test by 38 in VN."}, "notes": ["The spectrum is that of independent particles, without local fields or spin–orbit coupling. The free electrons' damping isn't calculated, but taken as 0.1 eV. The transitions between bands are smeared by 0.1 eV, and their lifetimes, which would smooth peaks and dips, are left out.", "A reflectance is a flat surface's at normal incidence, and the colour is that of its mirror reflection in daylight. They and ε are means over polarisations. The film is free-standing and has that mean ε, and the sunlight is AM1.5G. The sphere is far smaller than the wavelength, and a value for a range is a mean over photon energy.", "The lowest plasmon is taken as the first energy at which ε₁ rises through zero with an ε₂ under 2, or under 5 if that zero is sharp. The strongest peak of energy loss can lie far higher. Over 8 eV ε₁ often grazes zero, so the plasmon can be many eV wide, and another zero could have counted. Its energy hasn't been tested against measurement."], "values": {"unscreened_plasma_energy_of_free_electrons_eV": 3.14, "least_unscreened_plasma_energy_over_polarisations_eV": 2.77, "polarisation_of_plasmon_and_onset": "along a", "lowest_plasmon_eV": 17.6, "interband_onset_eV": null, "reflectance_percent": {"450 nm": 51, "550 nm": 56, "633 nm": 60, "650 nm": 59}, "permittivity_at_633_nm": {"ε1": -5.7, "ε2": 19}, "interband_ε2": {"0.5 eV": 69, "0.75 eV": 45, "1 eV": 34, "1.25 eV": 37, "1.5 eV": 25, "2 eV": 18, "3 eV": 9.2, "5 eV": 6.5}, "plasmonic_quality_−ε1/ε2_at_633_nm": 0.29, "colour_CIELAB": {"L*": 80, "a*": 1, "b*": 6, "C*": 6}, "sunlight_absorbed_by_an_opaque_piece_percent": 41, "daylight_through_a_10_nm_film_percent": 29, "width_of_hyperbolic_range_eV": 0.0, "absorption_of_a_small_sphere_in_water_um2_per_um3": {"400 to 700 nm": 21, "700 to 1350 nm": 5.0}, "mean_interband_ε2_from_800_to_2500_nm": 39}, "structure": {"cell": {"a": 3.652, "b": 11.654, "c": 11.496}, "sites": [["Ca", "4c", 0, 0.1637, 0.25], ["Ni", "4a", 0, 0, 0], ["Ni", "8f", 0, 0.1957, 0.565], ["Ni", "8f", 0, 0.4477, 0.1444], ["Si", "4c", 0, 0.892, 0.25], ["Si", "8f", 0, 0.3829, 0.5396]], "relaxed_in": "r²SCAN", "starting_structure": "a calculated one from the Alexandria database"}, "ground_state": {"method": "r²SCAN", "program": "dft", "energy_above_hull_meV_per_atom": 0, "magnetic_order": "none"}, "notes_on_the_results": {"notes": ["The free electrons' plasma energy is 3.14 eV (3.6 along a, 2.8 along b and 3.0 along c). The plasmon is given for light polarised along a, where the crystal conducts best. That polarisation's ε₁ first rises through zero at 0.99 eV, but with an ε₂ of 31 that is too damped to count as a plasmon. The lowest zero that is sharp, or has little loss, is the plasmon at 17.60 eV.", "For light polarised along a, the ε₂ of the transitions between bands is already over 1 at 0.3 eV, the lowest energy that is looked at, so no onset is given. A clear window, in which it stays under 1 just above the plasmon, is looked for only where the plasmon lies under 5 eV.", "At 633 nm, depending on the polarisation, it reflects 61% along a, 62% along b and 56% along c, a contrast of 7 points by the unrounded values.", "The absorption of a small sphere of it in water has no strong, clear peak between 0.5 and 5 eV, but rises to 58 μm² per μm³ by 5 eV. The sphere's plasmon needs ε₁ near −3.5 and a small ε₂.", "From 6.12 eV to 7.66 eV, ε₁ is negative for one polarisation and positive for another, and that is the widest of several such stretches. But to count as hyperbolic it has to be larger in size than ε₂ in both, and no such range is 0.05 eV wide. Within that stretch it comes nearest at 7.24 eV, where ε is −0.33 + 4.8i along a, 0.21 + 5.7i along b and 0.92 + 5.7i along c."]}, "run_times": {"this_property": ["r²SCAN single point with independent-particle optics (18 atoms, 288 k-points, 144-point k-mesh for the optics, 251 bands, k·p interpolation between the k-points): 91 s on 16 vCPUs (AMD EPYC)."]}}